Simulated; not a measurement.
{"formula": "Ba7InBi2O2", "space_group": "I4/mmm", "property": "magnetic moments under pressure", "method": {"name": "r²SCAN+rVV10, from cells of slightly less and more volume with the shape and atoms relaxed, at 0 K", "program": "dft", "known_error": "In our tests of r²SCAN on three strongly magnetic metals, the net moment's fall with pressure was within 12% of the measured one in two of them, but three times too small in YFe₂, and in 29 crystals whose d ln m/d ln V was 1 or more, another meta-GGA found no magnetic order in half, and typically differed by a factor of two in the rest."}, "notes": ["The values leave out spin–orbit coupling.", "The remaining notes are on the crystal's structure and ground state.", "r²SCAN+rVV10 can give a metal moments that are too large, or that the real one lacks, and can choose the wrong order."], "caution": "The crystal's structure or ground state is in some doubt; see the notes after the results.", "structure": {"cell": {"a": 5.342, "c": 29.72}, "sites": [["Ba", "2a", 0, 0, 0], ["Ba", "4e", 0, 0, 0.1999], ["Ba", "8g", 0, 0.5, 0.0961], ["In", "2b", 0, 0, 0.5], ["Bi", "4e", 0, 0, 0.3192], ["O", "4e", 0, 0, 0.096]], "relaxed_in": "r²SCAN+rVV10", "starting_structure": "a calculated one from the Alexandria database"}, "values": {"log_moment_slope_with_log_volume": 0.82, "hydrostatic_bulk_modulus_GPa": 35.6}, "ground_state": {"method": "r²SCAN+rVV10", "program": "dft", "energy_above_hull_meV_per_atom": 13, "magnetic_order": "antiferromagnetic"}, "notes_on_the_results": {"notes": ["With 2% less and more volume (steps of 0.02 in ln V), and the shape and atoms relaxed, in the same magnetic order, the pressure changes by +0.74 and −0.68 GPa, which is a bulk modulus of 35.6 GPa. Each 1% of volume changes a by 0.28% and c by 0.44%.", "The integral of the spin density's size, which is 0.08 μB per atom, changes by −1.87% when squeezed and by +1.42% when stretched, so d ln m/d ln V is 0.82.", "The remaining notes are on the crystal's structure and ground state.", "In its magnetic order, a distortion strains the crystal by up to 0.4% and shifts atoms by up to 0.04 Å, which is averaged out in the structure that is given.", "The ground state's bands, in r²SCAN+rVV10, touch or overlap only slightly, and that functional can close a real gap.", "Spin–orbit coupling takes the ground state's density of states at the Fermi level from 0.12 to 0.16 per eV per atom."]}, "run_times": {"this_property": ["r²SCAN+rVV10 relaxation in a fixed cell, 6 runs (48 atoms, 60 k-points, spin-polarised): from 2.5 min (3 steps) to 4.3 min (4 steps) on 16 vCPUs (AMD EPYC), summing to 21 min."]}}